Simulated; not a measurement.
{"formula": "Y4SnSb2Se", "space_group": "P2/m", "property": "orbital make-up of the electronic states", "method": {"name": "r²SCAN+rVV10, with Löwdin's projections of the states", "program": "our DFT code", "known_error": "In our tests on 61 crystals, our DFT code and VASP agreed within 0.05 eV on a centre and 1 point on a share nine times in ten, but another choice of orbitals often changes a share by 10 to 60% of itself, and typically moves a centre by 0.1 eV, or by 0.3 for an early metal's d and 0.7 for a metal's p."}, "notes": ["Our DFT code projects the states on free atoms' orbitals, made orthogonal by Löwdin's method, and our own script averages over energy, so counts and shares are approximate.", "A shell's centre is the mean energy of the middle 80% of its filled states, over all its element's atoms, and its marks are the means around their 10% and 90% points. Its count includes its share of the bonds, so a formally empty shell has one too.", "Energies are from the Fermi level, and states are counted down to −17 eV. A shell may have gaps between its marks, so its centre is a mean and needn't be a level. Weight in a distant band can pull a mark far out, and the centre too.", "Densities of states are of both spins, and are converged to about 5%, except beside narrow peaks and in dips. Those at the Fermi level are averaged over about 0.1 eV, so beside a steep edge they take in its tail.", "The rest of the states lies in shells that aren't named, such as most elements' outer s, or in no orbital, as between the atoms. Most metals' empty p shells aren't projected on, so their neighbours' counts and shares take in part of that weight.", "The d shell of Y is wide enough to take in part of the neighbours' states, so its weight in the filled states and at the Fermi level can be too high.", "These states are calculated without spin–orbit coupling, which would split Sb 5p, Se 4p and Sn 5p."], "values": {"filled_shells": {"Y 4d": {"electrons_per_atom": 2.0, "centre_eV": -2.57, "lower_mark_eV": null, "upper_mark_eV": -0.7}, "Sn 5s": {"electrons_per_atom": 1.4, "centre_eV": -7.11, "lower_mark_eV": -7.4, "upper_mark_eV": -5.7}, "Sn 5p": {"electrons_per_atom": 3.2, "centre_eV": -1.45, "lower_mark_eV": -3.3, "upper_mark_eV": -0.6}, "Sb 5s": {"electrons_per_atom": 1.5, "centre_eV": -9.32, "lower_mark_eV": -9.8, "upper_mark_eV": -8.4}, "Sb 5p": {"electrons_per_atom": 3.9, "centre_eV": -2.42, "lower_mark_eV": -3.7, "upper_mark_eV": -1.3}, "Se 4p": {"electrons_per_atom": 4.7, "centre_eV": -4.25, "lower_mark_eV": -4.8, "upper_mark_eV": -2.8}}, "states_at_the_fermi_level_per_eV_per_atom": 0.15, "mean_states_per_eV_per_atom_in_ranges_from_the_fermi_level": {"−1.5 to 0 eV": 0.47, "−0.3 to 0 eV": 0.16, "0 to 0.3 eV": 0.15, "0 to 1.5 eV": 0.32}, "shares_at_the_fermi_level_percent": {"Y 4d": 58, "Sn 5p": 21, "Sb 5p": 15, "Se 4p": 2, "the rest": 3}, "states_at_the_fermi_level_per_eV_per_atom_of_its_element": {"Y 4d": 0.17, "Sn 5s": 0.001, "Sn 5p": 0.24, "Sb 5s": 0.001, "Sb 5p": 0.09, "Se 4p": 0.025}}, "structure": {"cell": {"a": 7.46, "b": 4.302, "c": 7.473, "beta": 109.31}, "sites": [["Y", "2m", 0.2451, 0, 0.7492], ["Y", "2n", 0.2454, 0.5, 0.2511], ["Sn", "1a", 0, 0, 0], ["Sb", "1e", 0.5, 0.5, 0], ["Sb", "1g", 0.5, 0, 0.5], ["Se", "1f", 0, 0.5, 0.5]], "relaxed_in": "r²SCAN+rVV10", "starting_structure": "a calculated one from the Alexandria database"}, "ground_state": {"method": "r²SCAN+rVV10", "program": "our DFT code", "energy_above_hull_meV_per_atom": 21, "magnetic_order": "none"}, "notes_on_the_results": {"notes": ["Part of Y 4d lies far down, among the s bands, which pull its lower mark down to −7.4 eV, so that isn't given as a value.", "Within 1.5 eV of the Fermi level the density of states, per eV and atom and averaged over about 0.1 eV, is highest (0.78) at −1.35 eV. It stays above half of that from −2.98 to −0.58 eV, which reaches beyond those 1.5 eV. Within 1.5 eV of the Fermi level it is lowest (0.14) at +0.05 eV."]}, "run_times": {"this_property": ["Our DFT code, r²SCAN+rVV10 single point with density of states (8 atoms, 200 k-points, 1,500-point k-mesh for the density of states): 39 s on 16 vCPUs (AMD EPYC)."]}}